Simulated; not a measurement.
{"material": "amorphous SiO₂/largely crystalline HfO₂ with an oxide layer of 75% Ba and 25% Po", "family": "dipole layers between amorphous silica and largely crystalline hafnia", "design": {"dopant": "Ba", "codopant": "Po", "share": 25}, "added_cations_1e14_per_cm2": {"Ba": 5.44, "Po": 1.81}, "method": "Learned potentials made this structure. NEP89 quenched the two films, and PET-MAD relaxed them, and then, with every mass set to 25 u, melted the middle of the stack at 5000 K, held it at 3200 K for 4.5 ps, cooled it to 1400 K in 9 ps and then to 100 K, and relaxed it. r²SCAN at 500 eV (PAW, Γ point, dipole correction) then relaxed it for up to 12 steps, towards 0.12 eV/Å. Atoms tagged 0 stayed where the potentials put them, and those tagged 2 moved as one body. The undoped stacks' and crystalline oxides' values were calculated beforehand in the DFT code, with the same PAW files. A threshold shift is the vacuum step of a blank, which is the same stack with a layer of HfO₂, less this stack's.", "check_against_measurements": "This method missed its check: for six elements, differences between mean shifts were 0.32 V off, where 0.25 was allowed and predicting no change gives 0.44. That supports a large change's direction, and not its size. The other quantities are unchecked. No measured shift was compared for Ba. No measured shift was compared for Po.", "limits": "There is no silicon channel, gate metal or fixed charge, and the layer was put at the interface by hand. The potentials have no explicit long-range electrostatics. PET-MAD's energies favour large dipoles more than r²SCAN's do, so it probably exaggerates differences between layers. The slab's free faces can set its gap. The melt's height is fixed by an assumed volume for each oxide, which the added thickness mostly repeats.", "note": "This is one small glass. Its step scatters from glass to glass by 0.6 to 1.2 V, depending on the layer, so only the mean of many is a prediction. A state's shares are as the DFT code divides it among the atoms, and another division would give other shares.", "zero_of_the_shifts": "The blank only adds HfO₂ to HfO₂, which should shift nothing, yet its vacuum step lies 0.26 ± 0.05 V from that of the stack with no layer, for an unknown cause. So the zero of these shifts is unsure by about that much, and those from the blank were mostly more negative than the measured ones.", "threshold_shift_of_all_cells_V": {"mean": -1.208, "standard_error": 0.083, "cells": 128, "mean_from_the_stack_with_no_layer": -0.944}, "r2SCAN": {"vacuum_step_hafnia_less_silica_eV": -0.646, "slab_gap_eV": 3.104, "highest_filled_state_shares": {"Si": 0.0, "O": 0.94, "Hf": 0.04, "Ba": 0.02, "Po": 0.0}, "lowest_empty_state_shares": {"Si": 0.02, "O": 0.49, "Hf": 0.01, "Ba": 0.02, "Po": 0.46}, "threshold_shift_V": -1.149, "largest_force_left_eV_per_angstrom": 0.192, "dopants": {"Ba": {"effective_coordination_number": 5.89, "oxygen_bond_angstrom": 2.71, "share_of_its_oxygens_on_Si": 0.37, "share_of_its_oxygens_on_Hf": 0.67}, "Po": {"effective_coordination_number": 3.24, "oxygen_bond_angstrom": 2.047, "share_of_its_oxygens_on_Si": 0.25, "share_of_its_oxygens_on_Hf": 0.62}}, "Si_O_Si_bridges": 42, "oxygens_on_one_Si": 11, "O_O_bonds": 0}, "structure_from_the_learned_potentials": {"cell_angstrom": [10.5, 10.5, 30.0], "elements": "Si O O Si O O Si O O O O O O O O O O O Si Si O Si O O O O Si Si O O Si O O Si Si O Si O Si Si O O O O Si Si O O O O O O O Si Si O O O Si Si Si O O Si O O O Si O O O Si O O O O Hf O O O O Hf O O O O Hf O O O O O O Hf O Hf O O Hf O O O O Hf Hf Hf Hf Hf O Hf Hf Hf Hf O Hf Hf Hf O Hf O O O O Hf O Hf O O O O O O O O O O Hf O O Hf O Hf O O O Ba Po Po Ba O O O O O O O Ba Ba Ba O O Ba", "tags": "001001101000110110010000100110111011001001111000011011011100100101110101111211211112112222121222212212221121211121221122111221112212122211222112111111111111111111", "positions_angstrom": [[9.808, 4.388, 6.219], [6.827, 3.411, 8.013], [9.348, 8.668, 16.375], [0.954, 9.727, 6.667], [6.502, 7.398, 5.671], [5.205, 7.08, 9.92], [2.981, 4.463, 9.354], [2.878, 5.903, 8.575], [8.021, 7.533, 10.029], [0.759, 0.532, 5.681], [5.803, 4.938, 6.223], [9.678, 7.114, 7.675], [6.62, 7.648, 12.192], [6.278, 9.492, 10.194], [9.866, 4.404, 7.834], [2.879, 8.169, 9.563], [9.944, 1.937, 11.96], [4.779, 7.23, 7.508], [6.358, 0.833, 6.655], [9.114, 0.651, 11.451], [8.28, 4.0, 5.825], [10.03, 7.358, 6.111], [0.396, 3.266, 5.726], [7.738, 0.859, 7.553], [6.215, 4.113, 10.641], [0.888, 8.255, 5.985], [6.811, 3.658, 6.417], [0.296, 8.873, 12.895], [2.472, 9.974, 11.358], [4.859, 0.7, 7.371], [0.084, 4.203, 9.206], [10.058, 7.845, 13.949], [4.833, 0.649, 11.622], [3.263, 0.778, 7.805], [5.857, 3.274, 9.328], [2.913, 4.592, 10.975], [3.914, 7.117, 8.851], [10.159, 9.804, 7.689], [6.207, 0.491, 10.76], [6.037, 6.415, 6.866], [4.265, 3.652, 8.832], [3.929, 3.835, 13.268], [6.082, 1.674, 9.673], [1.574, 3.71, 8.983], [6.437, 7.9, 10.645], [0.844, 1.93, 6.532], [7.196, 6.24, 8.025], [6.655, 10.052, 5.674], [10.175, 5.834, 5.545], [2.663, 2.06, 11.669], [9.956, 4.62, 10.525], [2.39, 1.992, 7.094], [0.872, 8.052, 11.596], [3.321, 0.758, 10.998], [7.415, 8.677, 6.068], [9.622, 9.866, 12.304], [1.262, 3.743, 13.006], [3.275, 0.952, 9.396], [9.21, 0.554, 8.2], [8.287, 7.394, 8.443], [10.425, 2.744, 13.338], [6.299, 2.237, 5.81], [8.869, 8.301, 5.424], [2.476, 8.343, 11.172], [10.222, 1.77, 7.731], [9.708, 6.028, 15.768], [7.488, 0.789, 11.775], [10.24, 7.525, 15.612], [7.6, 8.695, 7.71], [9.174, 0.511, 9.825], [2.43, 9.941, 7.335], [2.68, 3.57, 12.226], [7.152, 9.581, 18.055], [4.279, 4.184, 16.539], [4.468, 2.132, 19.442], [6.207, 9.048, 24.565], [7.613, 6.323, 19.915], [1.31, 7.559, 16.135], [2.709, 9.051, 24.567], [9.256, 3.656, 13.886], [8.622, 7.991, 19.917], [9.22, 9.054, 18.375], [5.87, 10.241, 20.865], [4.453, 6.646, 22.563], [2.748, 7.897, 19.933], [2.86, 0.119, 20.891], [4.452, 2.648, 24.139], [9.705, 6.61, 24.524], [0.955, 9.37, 22.754], [2.705, 3.796, 24.576], [6.484, 4.821, 20.907], [6.203, 1.355, 24.51], [9.869, 5.594, 20.798], [2.706, 10.485, 23.034], [0.948, 1.4, 22.554], [6.207, 10.486, 23.037], [4.451, 1.395, 22.553], [0.529, 8.058, 18.772], [9.706, 10.49, 23.04], [9.707, 9.053, 24.572], [8.346, 4.406, 19.124], [4.456, 9.368, 22.748], [7.956, 1.399, 22.558], [4.457, 7.902, 24.144], [2.278, 8.379, 17.8], [7.794, 3.126, 20.721], [0.953, 2.648, 24.144], [0.905, 1.493, 17.778], [6.2, 3.797, 24.567], [1.165, 6.625, 20.375], [5.741, 8.006, 17.619], [10.347, 4.014, 19.364], [7.958, 7.902, 24.144], [1.536, 2.464, 19.353], [6.204, 5.236, 23.043], [2.704, 5.237, 23.049], [4.482, 8.731, 20.595], [9.695, 2.866, 20.832], [0.956, 7.904, 24.149], [9.703, 1.357, 24.514], [6.94, 6.406, 17.979], [7.321, 1.784, 19.455], [10.006, 0.321, 18.519], [9.705, 5.24, 23.05], [7.959, 6.648, 22.562], [4.45, 2.348, 15.938], [2.327, 2.141, 16.406], [3.848, 7.187, 17.393], [7.956, 4.122, 22.757], [7.959, 9.371, 22.751], [2.547, 5.3, 20.983], [2.706, 6.609, 24.52], [6.176, 2.522, 14.791], [2.701, 1.355, 24.505], [0.954, 4.123, 22.762], [6.208, 6.606, 24.514], [5.91, 0.564, 18.934], [5.572, 1.224, 17.064], [4.451, 4.119, 22.752], [7.954, 2.65, 24.144], [9.703, 3.799, 24.576], [2.016, 0.501, 15.0], [10.294, 3.117, 17.483], [0.951, 6.651, 22.566], [1.208, 5.388, 18.759], [1.584, 4.762, 16.095], [3.029, 2.152, 20.811], [5.973, 3.286, 12.844], [4.311, 5.056, 19.022], [6.617, 4.992, 13.55], [1.841, 10.189, 16.928], [5.752, 7.381, 19.992], [3.394, 7.549, 12.151], [0.48, 1.654, 14.412], [1.418, 9.557, 13.796], [4.461, 9.448, 18.657], [4.807, 6.882, 13.948], [8.776, 5.953, 12.395], [7.183, 10.36, 15.217], [3.802, 0.963, 14.529], [5.918, 8.386, 15.74], [7.903, 4.332, 16.257]]}, "structure_after_r2SCAN": {"cell_angstrom": [10.5, 10.5, 30.0], "elements": "Si O O Si O O Si O O O O O O O O O O O Si Si O Si O O O O Si Si O O Si O O Si Si O Si O Si Si O O O O Si Si O O O O O O O Si Si O O O Si Si Si O O Si O O O Si O O O Si O O O O Hf O O O O Hf O O O O Hf O O O O O O Hf O Hf O O Hf O O O O Hf Hf Hf Hf Hf O Hf Hf Hf Hf O Hf Hf Hf O Hf O O O O Hf O Hf O O O O O O O O O O Hf O O Hf O Hf O O O Ba Po Po Ba O O O O O O O Ba Ba Ba O O Ba", "tags": "001001101000110110010000100110111011001001111000011011011100100101110101111211211112112222121222212212221121211121221122111221112212122211222112111111111111111111", "positions_angstrom": [[9.808, 4.388, 6.219], [6.827, 3.411, 8.013], [8.908, 8.494, 15.91], [0.954, 9.727, 6.667], [6.502, 7.398, 5.671], [5.171, 7.124, 9.937], [2.95, 4.441, 9.342], [2.878, 5.903, 8.575], [7.976, 7.558, 10.023], [0.759, 0.532, 5.681], [5.803, 4.938, 6.223], [9.678, 7.114, 7.675], [6.498, 7.756, 12.18], [6.236, 9.552, 10.136], [9.866, 4.404, 7.834], [2.849, 8.214, 9.402], [9.969, 1.696, 11.981], [4.779, 7.23, 7.508], [6.358, 0.833, 6.655], [8.957, 0.608, 11.399], [8.28, 4.0, 5.825], [10.03, 7.358, 6.111], [0.396, 3.266, 5.726], [7.738, 0.859, 7.553], [6.251, 4.186, 10.575], [0.888, 8.255, 5.985], [6.811, 3.658, 6.417], [0.033, 8.85, 12.552], [2.629, 9.824, 11.352], [4.859, 0.7, 7.371], [0.049, 3.984, 9.177], [9.949, 7.706, 13.539], [4.782, 0.737, 11.59], [3.263, 0.778, 7.805], [5.849, 3.319, 9.302], [2.798, 4.422, 10.972], [3.914, 7.117, 8.851], [10.159, 9.804, 7.689], [6.123, 0.548, 10.7], [6.037, 6.415, 6.866], [4.265, 3.652, 8.832], [3.729, 3.667, 13.275], [6.015, 1.716, 9.616], [1.577, 3.678, 8.894], [6.404, 7.973, 10.627], [0.844, 1.93, 6.532], [7.196, 6.24, 8.025], [6.655, 10.052, 5.674], [10.175, 5.834, 5.545], [2.442, 1.914, 11.677], [9.892, 4.226, 10.528], [2.39, 1.992, 7.094], [0.644, 8.237, 11.162], [3.26, 0.712, 10.993], [7.415, 8.677, 6.068], [9.213, 9.698, 12.111], [1.06, 3.575, 13.058], [3.23, 0.95, 9.396], [9.21, 0.554, 8.2], [8.287, 7.394, 8.443], [10.154, 2.626, 13.328], [6.299, 2.237, 5.81], [8.869, 8.301, 5.424], [2.302, 8.275, 10.966], [10.222, 1.77, 7.731], [9.486, 5.917, 15.242], [7.369, 0.915, 11.717], [9.943, 7.445, 15.202], [7.6, 8.695, 7.71], [9.103, 0.53, 9.792], [2.43, 9.941, 7.335], [2.478, 3.429, 12.235], [6.674, 9.573, 17.644], [4.159, 4.247, 16.257], [3.909, 2.086, 18.967], [5.594, 9.077, 24.056], [7.223, 6.37, 19.533], [0.968, 7.606, 15.785], [2.096, 9.08, 24.058], [8.85, 3.488, 13.551], [8.268, 8.042, 19.488], [8.757, 9.064, 17.849], [5.313, 10.232, 20.412], [3.841, 6.674, 22.053], [2.279, 7.812, 19.529], [2.245, 0.054, 20.371], [3.839, 2.676, 23.629], [9.092, 6.638, 24.014], [0.343, 9.399, 22.244], [2.092, 3.825, 24.067], [5.945, 4.857, 20.404], [5.59, 1.384, 24.0], [9.25, 5.607, 20.336], [2.093, 10.514, 22.524], [0.335, 1.429, 22.044], [5.595, 10.515, 22.527], [3.838, 1.424, 22.044], [0.119, 8.239, 18.344], [9.094, 10.518, 22.53], [9.094, 9.082, 24.062], [7.838, 4.395, 18.664], [3.844, 9.397, 22.238], [7.343, 1.428, 22.048], [3.844, 7.93, 23.634], [1.942, 8.457, 17.452], [7.269, 3.141, 20.242], [0.34, 2.676, 23.634], [0.314, 1.622, 16.954], [5.587, 3.825, 24.057], [0.54, 6.714, 19.88], [5.301, 7.982, 17.25], [9.844, 4.0, 18.879], [7.345, 7.931, 23.635], [0.952, 2.414, 18.694], [5.591, 5.265, 22.533], [2.091, 5.266, 22.54], [3.973, 8.682, 20.184], [9.167, 2.856, 20.349], [0.343, 7.933, 23.639], [9.091, 1.386, 24.005], [6.662, 6.53, 17.575], [6.784, 1.776, 19.014], [9.442, 0.391, 17.63], [9.093, 5.268, 22.541], [7.346, 6.677, 22.052], [4.149, 2.445, 15.535], [2.093, 2.242, 15.92], [3.406, 7.119, 17.023], [7.343, 4.151, 22.247], [7.347, 9.399, 22.242], [1.875, 5.29, 20.472], [2.093, 6.638, 24.01], [6.03, 2.49, 14.558], [2.089, 1.383, 23.995], [0.342, 4.152, 22.252], [5.596, 6.635, 24.005], [5.382, 0.558, 18.495], [5.127, 1.184, 16.634], [3.838, 4.148, 22.242], [7.341, 2.679, 23.634], [9.09, 3.828, 24.066], [1.849, 0.479, 14.667], [9.781, 3.299, 16.941], [0.339, 6.679, 22.056], [0.56, 5.502, 18.277], [1.417, 4.942, 15.841], [2.375, 2.057, 20.206], [5.87, 3.313, 12.712], [3.852, 5.073, 18.766], [6.377, 5.041, 13.424], [1.563, 10.248, 16.513], [5.318, 7.409, 19.568], [2.931, 7.2, 11.904], [0.022, 1.608, 14.579], [1.067, 9.687, 13.415], [3.929, 9.408, 18.224], [4.511, 6.796, 13.688], [8.6, 5.787, 12.243], [6.722, 10.348, 14.842], [3.652, 0.832, 14.213], [5.447, 8.363, 15.382], [7.493, 4.437, 15.966]]}, "run_times": ["melt and quench of 2 cells with the learned potential PET-MAD, 64 runs (162 atoms): 1,970 to 12,846 s each on 4 vCPUs (AMD EPYC, Intel Xeon).", "r²SCAN relaxation, 128 runs (162 atoms): 371 to 2,532 s each on 16 vCPUs (AMD EPYC, Intel Xeon).", "HSE06 single point, 4 runs (162 atoms): 584 to 1,464 s each on 16 vCPUs (AMD EPYC, Intel Xeon)."]}